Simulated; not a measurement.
{"formula": "BaIr2F12", "space_group": "P-1", "property": "orbital make-up of the electronic states", "method": {"name": "r²SCAN+rVV10, with Löwdin's projections of the states", "program": "our DFT code", "known_error": "In our tests on 61 crystals, our DFT code and VASP agreed within 0.05 eV on a centre and 1 point on a share nine times in ten, but another choice of orbitals often changes a share by 10 to 60% of itself, and typically moves a centre by 0.1 eV, or by 0.3 for an early metal's d and 0.7 for a metal's p."}, "notes": ["Our DFT code projects the states on free atoms' orbitals, made orthogonal by Löwdin's method, and our own script averages over energy, so counts and shares are approximate.", "A shell's centre is the mean energy of the middle 80% of its filled states, over all its element's atoms, and its marks are the means around their 10% and 90% points. Its count includes its share of the bonds, so a formally empty shell has one too.", "What a shell has below the lowest energy that is counted, as in the 2s bands of N, O and F, is left out, so its count can be short.", "Energies are from the valence-band top, and states are counted down to −12 eV, or −17 for Ba 5p. A shell may have gaps between its marks, so its centre is a mean and needn't be a level. Weight in a distant band can pull a mark far out, and the centre too.", "The shares of the highest filled and the lowest empty state are means over any states that are degenerate with them. Those within 0.3 eV can differ, since a flatter band nearby can outweigh that state.", "The rest of the states lies in shells that aren't named, such as most elements' outer s, or in no orbital, as between the atoms. Most metals' empty p shells aren't projected on, so their neighbours' counts and shares take in part of that weight.", "The empty d shell of Ba is projected on for the shares, and not for the counts.", "The d shell of Ba is wide enough to take in part of the neighbours' states, so its weight in the filled states can be too high.", "These states are calculated without spin–orbit coupling, which would split Ba 5p and Ir 5d, and could mix or swap the make-up of the band edges.", "The remaining notes are on the crystal's structure and ground state.", "The ground state's two gaps alone don't show whether spin–orbit coupling has inverted the bands.", "Without a U, the gap in r²SCAN+rVV10 of a compound with moments on an open d shell can be several times too narrow.", "With spin–orbit coupling a gap in r²SCAN+rVV10 is usually too narrow, unless the bands are inverted, so it needn't be nearer the real one than the gap without.", "The magnetic orders were compared without spin–orbit coupling, which is strong on Ir, and can change which is lowest.", "r²SCAN+rVV10 can choose the wrong magnetic order, or give one to a crystal that really has none."], "caution": "The crystal's structure or ground state is in some doubt; see the notes after the results.", "structure": {"cell": {"a": 4.872, "b": 4.965, "c": 8.716, "alpha": 92.6, "beta": 102.25, "gamma": 97.04}, "sites": [["Ba", "1a", 0, 0, 0], ["Ir", "2i", 0.3129, 0.3954, 0.725], ["F", "2i", 0.0449, 0.8254, 0.3037], ["F", "2i", 0.1544, 0.6806, 0.623], ["F", "2i", 0.2247, 0.5363, 0.9135], ["F", "2i", 0.3315, 0.3725, 0.2247], ["F", "2i", 0.398, 0.239, 0.5513], ["F", "2i", 0.4619, 0.1108, 0.8519]], "relaxed_in": "r²SCAN+rVV10", "starting_structure": "a calculated one from the Open Quantum Materials Database"}, "values": {"filled_shells": {"Ba 5p": {"electrons_per_atom": 6.0, "centre_eV": -11.0, "lower_mark_eV": -11.1, "upper_mark_eV": -9.6}, "Ir 5d": {"electrons_per_atom": 6.0, "centre_eV": -4.77, "lower_mark_eV": -7.6, "upper_mark_eV": -0.3}, "F 2p": {"electrons_per_atom": 5.5, "centre_eV": -4.35, "lower_mark_eV": -6.9, "upper_mark_eV": -2.5}}, "shares_within_0.3_eV_of_the_valence_band_top_percent": {"Ir 5d": 57, "F 2p": 41, "the rest": 1}, "shares_within_0.3_eV_of_the_conduction_band_bottom_percent": {"Ir 5d": 61, "F 2p": 37, "the rest": 1}, "shares_of_the_highest_filled_state_percent": {"Ir 5d": 57, "F 2p": 42, "the rest": 1}, "shares_of_the_lowest_empty_state_percent": {"Ir 5d": 62, "F 2p": 36, "Ba 5d": 1, "the rest": 1}}, "ground_state": {"method": "r²SCAN+rVV10", "program": "our DFT code", "energy_above_hull_meV_per_atom": 0, "magnetic_order": "antiferromagnetic", "kind_of_order_is_decided_in_this_method": false}, "notes_on_the_results": {"notes": ["The highest energy at which Ba 5p holds most of the states is −10.88 eV, and the next band begins 2.80 eV above that.", "The remaining notes are on the crystal's structure and ground state.", "The crystal's relaxation began in space group P1 with 15 atoms in the primitive cell, and ended within 0.03 Å of the higher symmetry of space group P-1.", "The magnetic order is undecided, since the lowest states are too close to rank with confidence.", "The gap depends on the order: in r²SCAN+rVV10 and on the same k-points, another state, with a net moment of 4.0 μB per formula unit, has a gap that is 0.09 eV narrower.", "By the formula's charges, its Ir has four 5d electrons, and in an octahedron spin–orbit coupling usually leaves such an ion with no moment (J = 0). So the real crystal may well have no moments on Ir, and no order of them. In our tests K₂OsBr₆ and Ba₂YIrO₆ kept their moments even with the coupling, though both are really non-magnetic (Warzanowski et al., doi:10.1103/PhysRevB.108.125120, 2023; and Hammerath et al., arXiv:1707.06027, 2017)."]}, "run_times": {"this_property": ["Our DFT code, r²SCAN+rVV10 single point with density of states, 2 runs (15 atoms, 144 k-points, 924-point k-mesh for the density of states, spin-polarised): 2.9 to 3.0 min each on 16 vCPUs (AMD EPYC).", "Of these, the runs added for the analysis of the shells (methods run: r²SCAN+rVV10) used 49 vCPU-minutes.", "Of these, the runs added for the analysis of the band edges (methods run: r²SCAN+rVV10) used 47 vCPU-minutes.", "A calculation may also rest on runs that weren't added for it."]}}